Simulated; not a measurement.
{"formula": "YAg2", "space_group": "I4/mmm", "property": "Bader charges", "method": {"name": "r²SCAN, with Bader's analysis of the density", "program": "our DFT code", "known_error": "In our tests on over 100 crystals, our DFT code's and VASP's mean charges of an element differed by 0.01 e in the median, and by about 0.3 e at most, in perchlorates, where our DFT code's match a calculation with all the electrons."}, "notes": ["A Bader charge is not an oxidation state: in a salt it's usually smaller, and in an alloy it also counts how the atoms share the space.", "Our own script averages the atoms' charges, and gives any maximum of the density on a bond between two like atoms of a non-metal or metalloid to those atoms.", "Electrons between the atoms, as in an electride, count as an atom's unless the density has a maximum there."], "caution": "The crystal's structure or ground state is in some doubt; see the notes after the results.", "structure": {"cell": {"a": 3.715, "c": 9.226}, "sites": [["Y", "2a", 0, 0, 0], ["Ag", "4e", 0, 0, 0.3291]], "relaxed_in": "r²SCAN", "starting_structure": "a calculated one from the Materials Project"}, "values": {"mean_charges_e": {"Y": 1.67, "Ag": -0.83}, "mean_basin_volumes_Å3": {"Y": 15.7, "Ag": 24.0}}, "ground_state": {"method": "r²SCAN", "program": "our DFT code", "energy_above_hull_meV_per_atom": 0, "magnetic_order": "none"}, "notes_on_the_results": {"notes": ["The remaining notes are on the crystal's structure and ground state.", "Learned potentials relaxed some other structures of this formula and put them higher, and DFT didn't calculate them, so one may still be lower."]}, "run_times": {"this_property": ["Our DFT code, r²SCAN single point with Bader charges (3 atoms, 3,888 k-points): 7 s on 4 vCPUs (AMD EPYC)."]}}